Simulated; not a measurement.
{"formula": "Pb2(SO4)F2", "space_group": "C2/c", "property": "point defect", "of": {"defect": "interstitial H"}, "method": {"name": "r²SCAN supercell at one k-point, searched from several starting structures in PBEsol, corrected for its size, and set against HSE06's band edges", "program": "VASP 6.6.1, with our DFT code for the band edges and the permittivity, and pydefect 0.10.1 for the correction", "known_error": "Hydrogen's levels were 0.07 eV from measured ones on average in eight semiconductors, though in wide gaps it came out deep where a shallow state is also seen; formation energies were 0.5 eV off for Schottky and Frenkel pairs, nearly all in halides, and a like calculation of neutral oxygen vacancies was 0.8 eV off."}, "notes": ["Charges from +1 to −1 were calculated, in a supercell of 54 atoms whose images lie 9.6 Å apart. There, at one mean-value k-point, away from Γ, VASP relaxed eleven defect structures with PBEsol, and then, with r²SCAN, the best at each charge that the defect held. A relaxation stops, often at its first step in the second functional, once it is predicted to gain under 4 meV more in the first or 8 meV in the second, and that gain is counted. One that runs out of steps may have up to 50 meV left. The size correction (after Kumagai and Oba) uses a static permittivity of 20 to 40 by axis.", "Only its likeliest places were calculated, so a lower one may have been missed. Only the nearest neighbours are listed, so longer bonds may be left out. In such a compound of Pb, HSE06's gap may be too wide as well as too narrow, and the levels' depths err with it. The edges' error also passes into the formation energies of charged states, and of those with a shallow or localised carrier.", "The remaining notes are on the crystal's structure and ground state.", "The gap in r²SCAN is typically 20 to 30% too narrow, by our tests.", "With spin–orbit coupling a gap in r²SCAN is usually too narrow, so it needn't be nearer the real one than the gap without."], "caution": "Some of these results are doubtful; see the notes after them.", "values": {"host_band_gap_eV": 5.05, "stable_charges": [1, -1], "transition_levels": [{"charges": "+1/-1", "above_valence_band_eV": 3.17, "below_conduction_band_eV": 1.88}], "formation_energy_with_fermi_level_at_valence_band_top_eV": {"+1": -1.31, "-1": 5.04}, "formation_energy_with_fermi_level_in_mid_gap_eV": 1.22, "growth_for_these_energies": {"favours_the_defect": "most", "chemical_potentials_from_elements_at_0_K_eV": {"H": -0.71}, "in_equilibrium_with": ["H₂ gas at 1000 K and 1 bar"]}}, "structure": {"cell": {"a": 14.317, "b": 4.434, "c": 8.643, "beta": 107.91}, "sites": [["Pb", "8f", 0.155, -0.0118, 0.0765], ["S", "4e", 0, 0.5463, 0.25], ["O", "8f", -0.0054, 0.2562, 0.6077], ["O", "8f", 0.0899, 0.3609, 0.2874], ["F", "8f", 0.2471, 0.4677, 0.1209]], "relaxed_in": "r²SCAN", "starting_structure": "a measured one from the Crystallography Open Database"}, "ground_state": {"method": "r²SCAN", "program": "our DFT code", "energy_above_hull_meV_per_atom": 0, "magnetic_order": "none"}, "notes_on_the_results": {"notes": ["Aligned by the mean electrostatic potential, HSE06's valence-band top lies 0.54 eV below r²SCAN's, and its conduction-band bottom 0.25 eV above r²SCAN's, whose gap is 4.26 eV with the supercell's settings. These values leave out spin–orbit coupling, which narrows the ground state's gap by 0.52 eV. Unless it is said below, a deep level stays put while those edges move, so its depth changes by that edge's shift.", "The level (+1/−1) takes more than one electron at once (negative U), and there the charge 0 lies 0.70 eV higher with its electron self-trapped (and its self-interaction taken out).", "At a charge of +1, it has 2 O at 1.14 to 1.29 Å. At a charge of −1, it has 2 Pb at 2.03 to 2.09 Å, 1 F at 2.23 Å and 1 O at 2.44 Å, and one F atom has moved 0.8 Å away from it.", "These further numbers aren't settled. The distortion that traps the electron costs 1.79 eV, so that its light would peak at 2.08 eV.", "With the Fermi level at the valence-band top, the formation energy is 2.56 eV at a charge of 0. By these runs that charge is never stable.", "H₂ is taken as no richer than at 1000 K and 1 bar, and all else is at 0 K. Steam and hydrogen's other gaseous compounds are counted only as solids at 0 K, so in a crystal that hydrogen reduces easily the true formation energy is higher. With the Fermi level less than 1.31 eV above the valence-band top, or less than 0.01 eV below the conduction-band bottom, its energy is below zero, so it would form until it had pushed the Fermi level back."]}, "run_times": {"this_property": ["Our DFT code, r²SCAN single point (18 atoms, 36 k-points): 10 s on 4 vCPUs (AMD EPYC).", "Our DFT code, r²SCAN single point (18 atoms, 144 k-points): 8 s on 16 vCPUs (AMD EPYC).", "Our DFT code, HSE06 single point with band energies (18 atoms, 30 k-points, bands at 3 k-points): 94 s on 16 vCPUs (AMD EPYC).", "Our DFT code, r²SCAN single point with band energies (18 atoms, 80 k-points, bands at 4 k-points): 16 s on 4 vCPUs (AMD EPYC).", "Our DFT code, r²SCAN DFPT Γ-point phonons, permittivity and Born charges with their ground state (18 atoms, 36 k-points, further k-points of its own for the field's response): 27 s on 16 vCPUs (AMD EPYC).", "pydefect, finite-size charge corrections, 19 runs: 2 to 3 s each on 4 vCPUs (AMD EPYC), summing to 43 s.", "Its runs, timed or not, include those on the perfect crystal, and any on an element, but not those behind its hull of competing phases."]}}